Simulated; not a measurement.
{"formula": "Ce3Rh2Si2", "space_group": "Pbcm", "property": "magnetic ground state among collinear orders", "method": {"name": "r²SCAN", "program": "dft", "known_error": "On compounds of Ce, Yb and the actinides in our tests, it told rightly whether a magnet has a net moment or is an antiferromagnet in 29 of 41, and gave moments to 30 of 43 that have no magnetic order. Its competing phases and elements may have used any of our builds. Put on one zero, their energies agreed within 0.13 meV per atom in nine of ten, but about one magnetic run in fifty ended in another state."}, "notes": ["The moments are spins alone, and a site's is that within a sphere whose radius is about 0.4 of its atom's shortest bond.", "A label such as Ce1 counts that element's sites, in the structure's order.", "r²SCAN leaves the 4f electron of trivalent Ce at the Fermi level, which can make an insulator a metal. A partly filled 4f shell has several states in r²SCAN, and a calculation can end in one that is up to 0.1 eV per atom above the lowest.", "r²SCAN can give a metal moments that are too large, or that the real one lacks, and can choose the wrong order.", "The moment on Ce is the spin alone, without the orbital moment, which opposes the spin and is usually larger."], "caution": "Some of these results are doubtful; see the notes after them.", "values": {"magnetic_order": "antiferromagnetic", "kind_of_order_is_decided_in_this_method": true, "net_moment_μB_per_formula_unit": 0.0, "site_moments_μB": {"Ce1": [0.86, -0.86], "Ce2": [0.82, -0.82]}, "list_of_orders": [{"order": "the ground state's order (spins opposed in all of the Ce2–Ce2 pairs at 3.48 Å, all at 3.50 Å and none of the Ce1–Ce2 pairs at 3.65 Å)", "energy_meV_per_magnetic_atom": -10.4}, {"order": "spins opposed in none of the Ce2–Ce2 pairs at 3.48 Å, none at 3.50 Å and 1/3 of the Ce1–Ce2 pairs at 3.65 Å", "energy_meV_per_magnetic_atom": -4.7}, {"order": "spins opposed in all of the Ce2–Ce2 pairs at 3.48 Å, all at 3.50 Å and 1/3 of the Ce1–Ce2 pairs at 3.65 Å", "energy_meV_per_magnetic_atom": -3.7}, {"order": "parallel spins", "energy_meV_per_magnetic_atom": 0}]}, "structure": {"cell": {"a": 5.644, "b": 7.991, "c": 13.157}, "sites": [["Ce", "4d", 0.1434, 0.2479, 0.25], ["Ce", "8e", 0.3552, 0.6064, 0.5989], ["Rh", "8e", 0.1234, 0.537, 0.0909], ["Si", "4c", 0.1412, 0.25, 0], ["Si", "4d", 0.3491, 0.6017, 0.25]], "relaxed_in": "r²SCAN", "starting_structure": "a calculated one from the Materials Project"}, "ground_state": {"method": "r²SCAN", "program": "dft", "energy_above_hull_meV_per_atom": 0}, "notes_on_the_results": {"notes": ["By their coarse meshes of k-points, the list's energies can be several meV off.", "Spins are opposed in all of the Ce2–Ce2 pairs at 3.47 Å and in all at 3.51 Å. The spins form (001) layers 2.0 to 2.6 Å apart, three up and three down.", "This is the lowest state found from 70 collinear starts. The list's distances and energies, per Ce, are from rougher runs with fewer k-points, on the structure relaxed from parallel spins. With the two compared states relaxed and with the full k-points, this state lies 11.0 meV per Ce below parallel spins. The list leaves out further states, from −1.9 up."]}}